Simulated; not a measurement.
{"formula": "Y2TiNbSi2", "space_group": "P-4m2", "property": "altermagnetism and spin splitting", "method": {"name": "r²SCAN", "program": "dft", "known_error": "Its classing of a given order agreed with a second analysis for all 137 antiferromagnets in our tests, so it is as sure as the calculated order and structure."}, "notes": ["The remaining notes are on the crystal's structure and ground state.", "r²SCAN can give a metal moments that are too large, or that the real one lacks, and can choose the wrong order."], "values": {"is_altermagnet": false, "largest_spin_moment_within_a_sphere_μB": 0.16}, "structure": {"cell": {"a": 4.004, "c": 7.738}, "sites": [["Y", "2g", 0, 0.5, 0.3481], ["Ti", "1a", 0, 0, 0], ["Nb", "1b", 0.5, 0.5, 0], ["Si", "2g", 0, 0.5, 0.764]], "relaxed_in": "r²SCAN", "starting_structure": "a calculated one from the Open Quantum Materials Database"}, "ground_state": {"method": "r²SCAN", "program": "dft", "energy_above_hull_meV_per_atom": 8, "magnetic_order": "antiferromagnetic"}, "notes_on_the_results": {"notes": ["In the calculated order, spins are parallel out to 5.66 Å, and opposed in all of the Y–Y pairs at 6.09 Å and in none at 6.75 Å. The real crystal's pattern can be another.", "It isn't an altermagnet, since a translation takes one spin's atoms to the other's, which makes the two spins' bands the same at every k-point. None of the orders that were searched is one."]}}